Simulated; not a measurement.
{"formula": "Rh4CuGa5", "space_group": "P4/mmm", "property": "plasma frequency and Fermi velocity", "method": {"name": "r²SCAN", "program": "The DFT code and BoltzTraP2 26.3.1", "known_error": "In our tests on 28 metals, its plasma frequencies missed the measured ones by 13% in the median and were mostly too high, most of all in the magnets Fe and FeSn, at 1.7 and 2.6 times the measured."}, "notes": ["BoltzTraP2 interpolated the bands from 952 irreducible k-points. The sums over the Fermi surface are at 300 K, without spin–orbit coupling. The plasma frequency is Drude's, unscreened. All electrons are taken to have one mean free path λ, which isn't calculated. Correlations that make electrons heavier are left out."], "structure": {"cell": {"a": 2.998, "c": 14.982}, "sites": [["Rh", "2g", 0, 0, 0.1975], ["Rh", "2g", 0, 0, 0.3997], ["Cu", "1a", 0, 0, 0], ["Ga", "1d", 0.5, 0.5, 0.5], ["Ga", "2h", 0.5, 0.5, 0.0965], ["Ga", "2h", 0.5, 0.5, 0.2979]], "relaxed_in": "r²SCAN", "starting_structure": "a calculated one from the Alexandria database"}, "values": {"plasma_frequency_eV": 4.14, "rms_fermi_velocity_1e5_m_per_s": 5.77, "resistivity_times_mean_free_path_1e-16_ohm_m2": 18.3, "lowest_plasma_frequency_eV": 4.07, "highest_plasma_frequency_eV": 4.18, "resistivity_times_mean_free_path_along_best_axis_1e-16_ohm_m2": 17.9, "resistivity_times_mean_free_path_along_worst_axis_1e-16_ohm_m2": 18.5}, "ground_state": {"method": "r²SCAN", "program": "dft", "energy_above_hull_meV_per_atom": 40, "magnetic_order": "none"}, "notes_on_the_results": {"notes": ["The plasma frequency is 4.18 eV in the ab plane and 4.07 along c, with a root mean square of 4.14. On their own k-mesh, these sums have 0.27 states per eV and atom at the Fermi level.", "The resistivity times λ is 18.5 × 10⁻¹⁶ Ω m² in the ab plane and 17.9 along c, with a harmonic mean of 18.3."]}, "run_times": {"this_property": ["r²SCAN single point with band energies (10 atoms, 324 k-points, bands at 70 k-points): 18 s on 4 vCPUs (AMD EPYC).", "r²SCAN single point with band energies, 6 runs (10 atoms, 324 k-points): from 9 s (bands at 156 k-points) to 22 s (bands at 952 k-points) on 16 vCPUs (AMD EPYC), summing to 87 s.", "BoltzTraP2, band interpolation and Boltzmann transport, 4 runs (10 atoms): from 7 s (11 bands, 70 irreducible k-points) to 16 s (9 bands, 952 irreducible k-points) on 4 vCPUs (AMD EPYC), summing to 43 s.", "Together these used 27 vCPU-minutes."]}}